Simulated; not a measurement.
{"formula": "YFeO3", "space_group": "Pnma", "property": "a magnetic insulator's quasiparticle gap, and each spin's band edges", "method": {"name": "spin-polarised G₀W₀, starting from the crystal as relaxed in r²SCAN+U (U = 2.5 eV on Fe)", "program": "VASP 6.6.1; our DFT code", "settings": {"start": "r²SCAN+U"}, "as_run": ["The shifts are those of like states in self-consistent r²SCAN+U, at the edges' k-points and others near them in energy. That run has a U of 4 eV, starts from the collinear filling of the d orbitals, and tries no other."], "by_quantity": ["band gap, least direct gap: G₀W₀ from r²SCAN+U", "band gap: G₀W₀ from r²SCAN+U with spin–orbit coupling"], "spin_orbit_shift_from": {"band gap": "r²SCAN+U"}, "in_general": "One step of many-body perturbation theory corrects each spin's band edges, in the ground state's magnetic order. Multiplets and phonons are left out, as is spin–orbit coupling unless named. Against 15 magnets' measured, mostly optical gaps, G₀W₀ from r²SCAN missed by 0.35 eV on average. From HSE06 it was near for Mn²⁺, and otherwise 0.8–1.8 eV too wide. In one more, nearly gapless in r²SCAN, both were far too narrow. VASP calculates every self-energy. Our own scripts extrapolate its results in mesh and basis, carry the basis's effect from state to state by a fit, interpolate between k-points, and add spin–orbit shifts from r²SCAN+U, or else PBEsol+U.", "caveats": ["In tests on several magnets, a second GW code with other pseudopotentials gave gaps up to 0.6 eV wider or narrower, which the stated numerical error doesn't cover.", "Iron's U was chosen here to suit measured enthalpies, one measured voltage and the measured band gap of Fe₂O₃."]}, "notes": ["G₀W₀ from r²SCAN+U, by VASP, on its structure and magnetic order from r²SCAN+U, with the screening's full dependence on frequency and without spin–orbit coupling or phonons. The start has a U of 2.5 eV on Fe, on which the result depends. G₀W₀'s self-energy takes that term's place."], "structure": {"cell": {"a": 5.601, "b": 7.629, "c": 5.285}, "sites": [["Y", "4c", 0.0687, 0.25, 0.4811], ["Fe", "4a", 0, 0, 0], ["O", "4c", 0.459, 0.25, 0.6127], ["O", "8d", 0.1958, 0.558, 0.6929]], "relaxed_in": "r²SCAN+U (U = 2.5 eV on Fe)", "starting_structure": "a measured one from the Crystallography Open Database"}, "values": {"band_gap_by_G₀W₀_from_r²SCAN+U_in_eV": 3.88, "least_direct_gap_within_one_spin_by_G₀W₀_from_r²SCAN+U_in_eV": 3.88, "splitting_of_the_conduction_edge_between_the_spins_by_G₀W₀_from_r²SCAN+U_in_eV": 0, "splitting_of_the_valence_edge_between_the_spins_by_G₀W₀_from_r²SCAN+U_in_eV": 0, "edges_in_opposite_spins_by_G₀W₀_from_r²SCAN+U": false, "band_gap_of_the_r²SCAN+U_run_from_which_G₀W₀_starts_in_eV": 2.78, "margin_from_the_conduction_edge_up_to_the_lowest_empty_d_level_by_G₀W₀_from_r²SCAN+U_in_eV": 0, "band_gap_by_G₀W₀_from_r²SCAN+U_with_spin–orbit_coupling_in_eV": 3.81, "splitting_of_the_conduction_edge_between_the_spins_by_G₀W₀_from_r²SCAN+U_with_spin–orbit_coupling_in_eV": 0, "margin_from_the_conduction_edge_up_to_the_lowest_empty_d_level_by_G₀W₀_from_r²SCAN+U_with_spin–orbit_coupling_in_eV": 0}, "notes_on_the_results": {"notes": ["Band gap by G₀W₀: 3.88 eV, direct, at the zone-boundary point k = (0, 0.5, 0.5). Other k-points, in another valley or along a flat band, lie so near an edge in energy that whether the gap is direct is too close to tell. Here k is in the reciprocal axes of the conventional cell.", "By their charge within the atoms' spheres, the states at the top are 60% O p and 22% Fe d, and those at the bottom 76% Fe d. In these runs r²SCAN+U's own gap is 2.78 eV. The electrons' permittivity ε∞, in the RPA on r²SCAN+U's orbitals, is 5.0 on the finest mesh. The quasiparticles' weights Z are 0.75 at the top and 0.69 at the bottom.", "Convergence: meshes of 4 and 8 k-points, with the screening and the empty bands cut off at 100 eV, put the two edge states 4.09 eV apart. Extrapolating the mesh changes that by 0.00 eV, and extrapolating the basis by −0.21 eV. These steps are numerical, and only their sum is G₀W₀'s gap. The basis's effect was found on a coarse mesh, with cutoffs of up to 360 eV, and carried to these states by a fit on their orbitals. The gap's numerical error is about ±0.10 eV, mostly from the basis.", "With spin–orbit coupling and the spins along c, the gap is 3.81 eV. The shifts are those of like states in self-consistent r²SCAN+U, at the edges' k-points and others near them in energy. That run has a U of 4 eV, starts from the collinear filling of the d orbitals, and tries no other."], "on_the_method": {"caveats": ["The gap's numerical error is about ±0.10 eV, mostly from the basis."], "uncertainty_of_the_calculation": {"band gap": "0.1 eV"}}}, "run_times": {"this_calculation": ["Our DFT code, r²SCAN+U single point with band energies (20 atoms, 180 k-points, bands at 1 k-point, spin-polarised): 31 s on 16 vCPUs (AMD EPYC)."]}}